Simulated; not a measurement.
{"formula": "KSrScSi2O7", "space_group": "P2_1/c", "property": "electric field gradients and quadrupole couplings", "method": {"name": "r²SCAN", "program": "dft", "known_error": "In our tests on 74 crystals, 83 quadrupole couplings of various elements lay typically 10% from the measured ones, and within 25% four times in five, though small ones can be far off."}, "notes": ["The gradients are for atoms at rest. Vzz is the tensor's principal value of largest size. A coupling is the size of eQVzz/h, for the isotope's tabulated quadrupole moment Q (Stone, IAEA, INDC(NDS)-0833, 2021). A site's number counts its element's sites in the structure's order.", "The remaining notes are on the crystal's structure and ground state.", "The gap in r²SCAN is typically 20 to 30% too narrow, by our tests."], "caution": "Some of these results are doubtful; see the notes after them.", "structure": {"cell": {"a": 9.448, "b": 5.482, "c": 13.693, "beta": 117.5}, "sites": [["K", "4e", 0.0091, 0.2323, 0.1397], ["Sr", "4e", 0.4713, 0.2297, 0.3258], ["Sc", "4e", 0.266, 0.2356, 0.5238], ["Si", "4e", 0.1677, 0.7424, 0.1431], ["Si", "4e", 0.3309, 0.7216, 0.3834], ["O", "4e", 0.0207, 0.2328, 0.4403], ["O", "4e", 0.1754, 0.7004, 0.7649], ["O", "4e", 0.2629, 0.011, 0.6527], ["O", "4e", 0.2637, 0.5344, 0.622], ["O", "4e", 0.3078, 0.0598, 0.9102], ["O", "4e", 0.3275, 0.5904, 0.9724], ["O", "4e", 0.4843, 0.7482, 0.3602]], "relaxed_in": "r²SCAN", "starting_structure": "a measured one from the Crystallography Open Database"}, "values": {"sites": {"K": {"Vzz_1e21_V_per_m2": -2.58, "asymmetry": 0.65, "isotope": "39K", "quadrupole_coupling_size_MHz": 3.76, "highest_NQR_line_MHz": 2.0}, "Sr": {"Vzz_1e21_V_per_m2": -4.27, "asymmetry": 0.82, "isotope": "87Sr", "quadrupole_coupling_size_MHz": 31.5, "highest_NQR_line_MHz": 4.95}, "Sc": {"Vzz_1e21_V_per_m2": -1.38, "asymmetry": 0.32, "Vzz_axis": "at 26° to its shortest bond (to O)", "isotope": "45Sc", "quadrupole_coupling_size_MHz": 7.33, "highest_NQR_line_MHz": 1.56}, "Si1": {"Vzz_1e21_V_per_m2": 2.62, "asymmetry": 0.43}, "Si2": {"Vzz_1e21_V_per_m2": 2.69, "asymmetry": 0.23}, "O1": {"Vzz_1e21_V_per_m2": 5.11, "asymmetry": 0.24, "isotope": "17O", "quadrupole_coupling_size_MHz": 3.16, "highest_NQR_line_MHz": 0.938}, "O2": {"Vzz_1e21_V_per_m2": 6.5, "asymmetry": 0.46, "isotope": "17O", "quadrupole_coupling_size_MHz": 4.02, "highest_NQR_line_MHz": 1.16}, "O3": {"Vzz_1e21_V_per_m2": 4.66, "asymmetry": 0.22, "isotope": "17O", "quadrupole_coupling_size_MHz": 2.89, "highest_NQR_line_MHz": 0.858}, "O4": {"Vzz_1e21_V_per_m2": 4.51, "asymmetry": 0.2, "isotope": "17O", "quadrupole_coupling_size_MHz": 2.79, "highest_NQR_line_MHz": 0.831}, "O5": {"Vzz_1e21_V_per_m2": 4.36, "asymmetry": 0.14, "isotope": "17O", "quadrupole_coupling_size_MHz": 2.7, "highest_NQR_line_MHz": 0.806}, "O6": {"Vzz_1e21_V_per_m2": 4.79, "asymmetry": 0.15, "isotope": "17O", "quadrupole_coupling_size_MHz": 2.97, "highest_NQR_line_MHz": 0.886}, "O7": {"Vzz_1e21_V_per_m2": 4.31, "asymmetry": 0.18, "isotope": "17O", "quadrupole_coupling_size_MHz": 2.67, "highest_NQR_line_MHz": 0.796}}}, "ground_state": {"method": "r²SCAN", "program": "dft", "energy_above_hull_meV_per_atom": 0, "magnetic_order": "none"}, "notes_on_the_results": {"notes": ["Where the asymmetry is near 1, Vzz's sign and axis say little."]}, "run_times": {"this_property": ["r²SCAN single point with electric field gradients (48 atoms, 60 k-points): 20 s on 16 vCPUs (AMD EPYC)."]}}